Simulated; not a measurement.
{"formula": "CsKTiS3", "space_group": "C2/c", "property": "spin–orbit splittings at the band edges", "method": {"name": "r²SCAN with spin–orbit coupling", "program": "dft", "known_error": "In our tests on 11 semiconductors with no atom heavier than tellurium, r²SCAN's split-off energies were typically 5% under the measured ones (in Carrier and Wei, arXiv:cond-mat/0403409), while its gaps are usually too narrow, and its spin splittings have had only one test against measurement (Sakano et al., arXiv:1205.3005)."}, "notes": ["The bands, and so the gap, were made self-consistent with spin–orbit coupling, with no atom moved.", "The crystal has an inversion, which with time reversal keeps every level twofold, so no band's spins are split.", "Coordinates of k are in the reciprocal axes of the conventional cell.", "The remaining notes are on the crystal's structure and ground state.", "The gap in r²SCAN+rVV10 is typically 20 to 30% too narrow, by our tests."], "structure": {"cell": {"a": 7.304, "b": 14.487, "c": 6.673, "beta": 103.26}, "sites": [["Cs", "4e", 0, 0.2567, 0.25], ["K", "4e", 0, 0.5919, 0.25], ["Ti", "4e", 0, 0.9554, 0.25], ["S", "4e", 0, 0.8013, 0.25], ["S", "8f", 0.2096, 0.0392, 0.5012]], "relaxed_in": "r²SCAN+rVV10", "starting_structure": "a calculated one from the Alexandria database"}, "values": {"r²SCAN_gap_without_the_coupling_eV": 1.62, "r²SCAN_gap_with_the_coupling_eV": 1.61, "valence_top_at": "zone-boundary point k = (0, 1, 0)", "conduction_bottom_at": "zone-boundary point k = (0, 1, 0)", "valence_spin_splitting_meV": 0, "valence_spin_splitting_coefficient_α_eV_Å": 0, "conduction_spin_splitting_meV": 0, "conduction_spin_splitting_coefficient_α_eV_Å": 0}, "ground_state": {"method": "r²SCAN+rVV10", "program": "dft", "energy_above_hull_meV_per_atom": 32, "magnetic_order": "none"}, "notes_on_the_results": {"notes": ["Without the coupling, neither edge is a threefold level that lies clear of the other bands, so no split-off energy is given."]}, "run_times": {"this_property": ["r²SCAN single point, 2 runs (12 atoms): 13 s (32 k-points) and 30 s (120 k-points) on 4 vCPUs (Intel Xeon).", "r²SCAN single point with band energies (12 atoms, 32 k-points, bands at 72 k-points): 9 s on 16 vCPUs (Intel Xeon).", "r²SCAN single point with band energies (12 atoms, 32 k-points, bands at 5 k-points): 12 s on 4 vCPUs (Intel Xeon).", "r²SCAN+SOC single point with band energies (12 atoms, 32 k-points, with a search for the band edges over many further k-points): 20 s on 16 vCPUs (Intel Xeon).", "Together these used 11 vCPU-minutes."]}}